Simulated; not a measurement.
{"formula": "MgNi4CoO8", "space_group": "P-1", "property": "dielectric response", "method": {"name": "r²SCAN+U (U = 2.4 eV on Ni and 2.3 eV on Co) finite displacements for the vibrations and the Born charges, by forces and Berry phases, and HSE06 perturbation theory for the electronic permittivity, at 0 K, in its magnetic order", "program": "dft", "known_error": "In our tests of this method on magnetic insulators in which HSE06 gave a value, most of them with a U, the electronic permittivity was typically 5% from the measured one (12 crystals, whose mean errors reached 10%), and the static one typically 7% (15, many measured at room temperature, whose mean errors reached 21%)."}, "notes": ["Perturbation theory here doesn't take r²SCAN with spin, so the electronic permittivity is HSE06's, on the same structure.", "The indices and the reflectance, at normal incidence, hold well below the gap and above the vibrations, and the polarisability is by Clausius and Mossotti's relation. A single permittivity is a mean over directions, and the single index and the reflectance follow from the mean electronic permittivity. The principal indices are listed lowest first, and the birefringence is their spread.", "Tensors have x along a and y in the plane of a and b, and a Born tensor is that of the atom at its site's listed position, with a row for each direction of the field. An element's sites are numbered in the structure's order.", "The listed frequencies are harmonic, at Γ and transverse, with each degenerate set given once. Stability away from Γ wasn't calculated.", "The remaining notes are on the crystal's structure and ground state.", "In our tests on oxides, the gap in r²SCAN with a U missed measured ones by 0.5 eV on average, and was about as often too wide as too narrow.", "r²SCAN+U can choose the wrong magnetic order, or give one to a crystal that really has none."], "caution": "Some of these results are doubtful; see the notes after them.", "values": {"static_permittivity": 9.58, "electronic_permittivity": 5.55, "ionic_permittivity": 4.02, "refractive_index": 2.36, "principal_refractive_indices": [2.03, 2.294, 2.698], "birefringence": 0.669, "reflectance_below_the_gap": 0.163, "electronic_polarisability_Å3_per_formula_unit": 20.1, "static_permittivity_tensor": [[12.9, -0.13, -0.17], [-0.13, 8.38, -0.6], [-0.17, -0.6, 7.4]], "electronic_permittivity_tensor": [[7.28, -0.03, -0.03], [-0.03, 5.1, -0.4], [-0.03, -0.4, 4.29]], "born_charges_e": [{"site": "Mg", "mean": 2.05, "tensor": [[2.06, 0, 0], [0.04, 1.02, -0.37], [-0.03, -0.06, 3.08]]}, {"site": "Ni1", "mean": 2.07, "tensor": [[1.9, 0.08, -0.07], [0, 1.06, -0.4], [-0.05, -0.14, 3.24]]}, {"site": "Ni2", "mean": 2.36, "tensor": [[4.37, 0.1, -0.04], [0, 1.59, -0.57], [-0.12, -0.51, 1.12]]}, {"site": "Ni3", "mean": 2.05, "tensor": [[2.01, 0, 0.01], [-0.02, 3.16, 0.56], [0.02, 0.28, 0.99]]}, {"site": "Ni4", "mean": 2.09, "tensor": [[2.11, -0.01, 0.02], [0.02, 3.19, 0.51], [-0.03, 0.22, 0.98]]}, {"site": "Co", "mean": 3.06, "tensor": [[4.92, -0.47, -0.3], [-0.28, 2.53, -0.87], [-0.13, -0.78, 1.73]]}, {"site": "O1", "mean": -1.82, "tensor": [[-1.63, 0, -0.13], [-0.05, -2.04, 0.24], [-0.12, 0.19, -1.79]]}, {"site": "O2", "mean": -1.67, "tensor": [[-2.83, 0.07, 0.09], [0.09, -1.18, 0.02], [0.06, 0.01, -1.0]]}, {"site": "O3", "mean": -1.67, "tensor": [[-2.64, 0.02, 0.05], [0.02, -1.24, 0.16], [0.04, 0.16, -1.14]]}, {"site": "O4", "mean": -1.69, "tensor": [[-1.58, 0.05, 0.17], [0.06, -1.83, 0.14], [0.19, 0.14, -1.65]]}], "infrared_active_frequencies_cm-1": [151, 174, 205, 214, 217, 236, 238, 256, 268, 282, 305, 321, 367, 383, 430, 466, 485, 501, 518, 525, 532, 552, 559, 589, 596, 603, 626], "permittivity_that_each_adds": [0.0, 0.08, 0.01, 0.02, 0.06, 0.22, 0.01, 0.05, 0.06, 0.03, 0.34, 0.02, 0.04, 0.46, 0.08, 0.53, 0.2, 0.17, 0.01, 0.78, 0.29, 0.09, 0.01, 0.02, 0.07, 0.29, 0.09], "other_optical_frequencies_cm-1": [362, 382, 390, 408, 435, 473, 483, 504, 570, 580, 595, 602], "highest_polar_longitudinal_frequency_cm-1": 683}, "structure": {"cell": {"a": 5.733, "b": 5.815, "c": 5.828, "alpha": 89.69, "beta": 119.52, "gamma": 119.59}, "sites": [["Mg", "1a", 0, 0, 0], ["Ni", "1d", 0.5, 0, 0], ["Ni", "1f", 0.5, 0, 0.5], ["Ni", "1g", 0, 0.5, 0.5], ["Ni", "1h", 0.5, 0.5, 0.5], ["Co", "1b", 0, 0, 0.5], ["O", "2i", 0.0009, 0.7749, 0.7273], ["O", "2i", 0.0441, 0.7941, 0.2951], ["O", "2i", 0.4634, 0.2097, 0.7086], ["O", "2i", 0.5011, 0.2276, 0.2726]], "relaxed_in": "r²SCAN+U (U = 2.4 eV on Ni and 2.3 eV on Co)", "starting_structure": "a calculated one from the Materials Project"}, "ground_state": {"method": "r²SCAN+U", "program": "dft", "energy_above_hull_meV_per_atom": 30, "magnetic_order": "ferrimagnetic"}, "notes_on_the_results": {"notes": ["Of the 4.02 that the ions add to the mean permittivity, 0.78 comes from the vibration at 525 cm⁻¹ (kinetic energy 70% O, 19% Co and 11% Ni), 0.53 from that at 466 cm⁻¹ (73% O and 14% Mg) and 0.46 from that at 383 cm⁻¹ (36% Mg, 34% Ni, 19% O and 11% Co). The lowest vibration that adds 0.1 or more is at 236 cm⁻¹ (66% Ni, 14% Co and 13% O), and adds 0.22. The polar vibrations' mean frequency, weighted by what each adds and taken over inverse squares, is 397 cm⁻¹. That leaves out those under 214 cm⁻¹, which together add only 0.08.", "The lowest optical vibration's kinetic energy is 86% Ni, and the highest one's 62% O, 24% Ni and 13% Co.", "Where the gap without exact exchange is narrow or closed, as it is here, HSE06's electronic permittivity can be far off.", "The structure's symmetry forbids piezoelectricity.", "For comparison, the crystal was relaxed again and calculated wholly in PBEsol, with a U of 3.32 eV on Co and 6.2 eV on Ni. Its volume there is 0.2% larger. Its gap on the k-mesh is then 0.96 eV. That gives a mean electronic permittivity of 6.36 and a static one of 10.4, with the lowest vibration at 149 cm⁻¹. That relaxation, and any run in PBEsol with phonons or Berry phases, count in this record's times, but not in its values.", "The remaining notes are on the crystal's structure and ground state.", "Learned potentials relaxed some other structures of this formula and put them higher, and DFT didn't calculate them, so one may still be lower."]}, "run_times": {"this_property": ["r²SCAN+U finite-difference Γ-point phonons with their ground state (14 atoms, 210 k-points, spin-polarised): 22 min on 16 vCPUs (Intel Xeon).", "r²SCAN+U single point with Berry-phase polarisation, 43 runs (14 atoms, 7×7×7 k-mesh, spin-polarised): 25 s to 2.3 min each on 16 vCPUs, summing to 53 min.", "HSE06 single point (14 atoms, 4×4×4 k-mesh, spin-polarised): 17 min on 16 vCPUs (Intel Xeon).", "HSE06 DFPT permittivity and Born charges with their ground state (14 atoms, 4×4×4 k-mesh, further k-points of its own for the field's response, spin-polarised): 11 min on 32 vCPUs (Intel Xeon).", "PBEsol+U single point, 4 runs (14 atoms, spin-polarised): from 14 s (48 k-points, light settings) to 33 s (4×4×4 k-mesh) on 4 vCPUs (Intel Xeon), summing to 85 s.", "PBEsol+U single point, 2 runs (14 atoms, spin-polarised): 20 s (7×7×7 k-mesh) and 29 s (384 k-points) on 16 vCPUs.", "PBEsol+U search for the lowest filling of the orbitals, 2 runs (14 atoms, 3×3×3 k-mesh, spin-polarised, light settings): 18 s to 2.0 min each on 4 vCPUs (Intel Xeon).", "PBEsol+U relaxation (14 atoms, 5×5×5 k-mesh, spin-polarised, 5 steps): 38 s on 16 vCPUs (Intel Xeon).", "PBEsol+U single point with band energies, 3 runs (14 atoms, 7×7×7 k-mesh, spin-polarised): from 13 s (bands at 15 k-points) to 38 s (bands at 457 k-points) on 16 vCPUs (Intel Xeon), summing to 81 s.", "PBEsol+U DFPT Γ-point phonons, permittivity and Born charges with their ground state (14 atoms, 210 k-points, 480-point k-mesh for the field's response in a reduced basis, spin-polarised): 93 min on 16 vCPUs (Intel Xeon).", "Together these used 56 vCPU-hours."]}}